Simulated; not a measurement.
{"formula": "YScZnAl", "space_group": "F-43m", "property": "vacancy", "of": {"defect": "Sc vacancy", "ends_as": "Al on Sc's site beside a vacancy of Al", "charge": 0}, "method": {"name": "r²SCAN supercell, relaxed in a fixed cell", "program": "dft", "known_error": "In 25 pure metals the vacancy's energy was 0.3 eV from the measured one on average and up to 1.1 eV off; no alloy or metallic compound was checked, and of magnetic compounds only two oxides, whose O vacancies were 0.3 and 0.9 eV too high."}, "notes": ["Those differ slightly, which adds to the error of any difference between the runs, and can by itself fail a check.", "It is in a supercell of 48 atoms that repeats every 9.8 Å.", "In the compound the chemical potential of Sc is at most its element's, and wherever it is lower, the vacancy costs less by as much."], "caution": "Some of these results are doubtful; see the notes after them.", "values": {"formation_energy_with_its_atom_put_in_its_element_eV": 2.05, "the_same_with_no_atom_moved_eV": 2.32, "element_as": "hcp Sc (space group P6_3/mmc, ferromagnetic in r²SCAN, unlike the real metal; the moments lower that metal by about 40 meV per Sc atom)", "change_of_net_moment_muB": null}, "structure": {"cell": {"a": 6.954}, "sites": [["Y", "4a", 0, 0, 0], ["Sc", "4b", 0.5, 0.5, 0.5], ["Zn", "4c", 0.25, 0.25, 0.25], ["Al", "4d", 0.75, 0.75, 0.75]], "relaxed_in": "r²SCAN", "starting_structure": "a calculated one from the Alexandria database"}, "ground_state": {"method": "r²SCAN", "program": "dft", "energy_above_hull_meV_per_atom": 24, "magnetic_order": "none"}, "notes_on_the_results": {"notes": ["The energy with no atom moved is rough, since it adds the gain by relaxing as found on the relaxation's coarser k-points.", "Relaxing moves the nearest atoms: 4 Zn by 0.02 to 0.14 Å outwards; 4 Al by between 2.87 Å inwards and 0.08 Å outwards; 6 Y by 0.06 to 0.37 Å inwards. One Al atom moves into the empty site and leaves its own, so the defect is an antisite beside a vacancy of Al. The distances that shorten by 0.4 Å or more, to under 3.6 Å, are 3 Al–Y from 5.77 to 3.28 Å, 1 Al–Zn from 6.02 to 2.89 Å, 2 Al–Al from 4.92 to 2.97 Å and 1 Al–Al from 4.92 to 3.10 Å.", "One Y lies 7.6 Å away, about as far as the supercell reaches, yet its bond to one Zn, which is 5.8 Å from the defect, goes from 3.01 to 3.14 Å. So the distortion may be that of the defect and its copies together, and a lone one's may differ. Those distances are from the nearer of the moved atom's old and new sites. A learned potential (PET-OMat) gave DFT its first guess, and found no other low minimum by pushing the atoms around this vacancy. The potential also relaxed nearby atoms of other elements into the empty site. Only its lowest result was a further starting structure for DFT, with one Al moved in from 3.0 Å away. That led to the lowest form. A form with the site still empty could persist behind a barrier, which wasn't calculated. Such a search can miss a still lower form. Also relaxed: the same site from its first guess, 0.16 eV higher (its largest move is Y's 0.16 Å).", "It came out with a moment of 1.5 μB, which isn't settled, since r²SCAN gives false moments to some non-magnetic metals."]}, "run_times": {"this_property": ["The learned potential PET-OMat, relaxations of a supercell with a vacancy (47 atoms, 1 defect position): 34 s on 16 vCPUs (AMD EPYC).", "r²SCAN relaxation in a fixed cell (47 atoms, 18 k-points, 5 steps): 38 s on 16 vCPUs (AMD EPYC).", "r²SCAN single point, 4 runs (47 atoms): from 19 s (18 k-points) to 80 s (144 k-points) on 16 vCPUs (AMD EPYC), summing to 3.9 min.", "r²SCAN single point, 2 runs (4 atoms): 3 s (6×6×6 k-mesh) and 5 s (12×12×12 k-mesh) on 4 vCPUs (AMD EPYC).", "r²SCAN relaxation in a fixed cell, 3 runs (18 k-points): from 88 s (48 atoms, 5 steps) to 4.8 min (47 atoms, spin-polarised, 4 steps) on 16 vCPUs (Intel Xeon), summing to 7.8 min.", "r²SCAN single point, 6 runs (47 atoms, 18 k-points, spin-polarised): 4.3 to 14 min each on 4 vCPUs (Intel Xeon), summing to 46 min.", "r²SCAN single point (47 atoms, 144 k-points, spin-polarised): 1.7 h on 16 vCPUs (Intel Xeon).", "Together these used 33 vCPU-hours.", "Its runs, timed or not, include those on the perfect crystal, but not any shared ones behind its element's energy.", "Besides those, the learned potential PET-OMat, relaxations with an atom of another element moved into the empty site: 6 min on 16 vCPUs (AMD EPYC), for 64 vacancies at once."]}}